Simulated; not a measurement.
{"formula": "RuO2", "space_group": "P4_2/mnm", "property": "dilute substitutional solute", "of": {"solute": "Cr"}, "method": {"name": "r²SCAN supercell, relaxed in a fixed cell and corrected for its strain", "program": "dft", "known_error": "In pure non-magnetic metals, plain r²SCAN missed 22 measured heats of solution by 0.13 eV on average and up to 0.5, 32 changes of volume by 0.6 Å³ and up to 3.8, with transition metals' the worst, and 18 bindings with a vacancy by 0.07 eV and up to 0.2, and all three heats at saturation were 0.3 to 0.7 eV too high; no compound was checked; no magnet was checked in this functional."}, "notes": ["One atom of Cr took the place of one of Ru or O in an antiferromagnetic supercell of 72 atoms that repeats every 9.3 Å, and the atoms were relaxed in the fixed cell. Each of two unlike sites was calculated.", "No site between the atoms was calculated. Each relaxation kept its starting symmetry, so a lower form with less would have been missed. Zero-point motion and the entropy of vibrations are left out.", "The remaining notes are on the crystal's structure and ground state.", "Without a U, r²SCAN can turn an insulating oxide or halide with moments into a metal.", "r²SCAN can give a metal moments that are too large, or that the real one lacks, and can choose the wrong order."], "caution": "The crystal's structure or ground state is in some doubt; see the notes after the results.", "structure": {"cell": {"a": 4.497, "c": 3.111}, "sites": [["Ru", "2a", 0, 0, 0], ["O", "4f", 0.3045, 0.3045, 0]], "relaxed_in": "r²SCAN", "starting_structure": "a measured one from the Crystallography Open Database"}, "values": {"replaces": "Ru", "heat_of_solution_from_its_element_eV": -4.25, "chemical_potential_of_the_replaced_atom_for_that_heat_from_its_element_eV": -1.38, "heat_of_solution_at_saturation_eV": 0.19, "change_of_volume_Å3_per_solute_atom": -2.6, "solute_moment_μB": 2.1}, "ground_state": {"method": "r²SCAN", "program": "dft", "energy_above_hull_meV_per_atom": 0, "magnetic_order": "antiferromagnetic"}, "notes_on_the_results": {"notes": ["Its heat of solution on Ru is −4.25 eV, counted from antiferromagnetic bcc Cr (space group Im-3m), so dissolving it gives off heat. That is for the growth of the host that favours the solute most, with a chemical potential, counted from the element at 0 K, of −1.38 eV for Ru, in equilibrium with O₂ gas at 1000 K and 1 bar. It would be 0.67 eV on O, in the growth that favours each. At saturation the heat on Ru is 0.19 eV, with chemical potentials, counted from the elements at 0 K, of −4.44 eV for Cr and −1.38 eV for Ru, in equilibrium with O₂ gas at 1000 K and 1 bar and solid Cr₂O₃ from the Materials Project. The higher that is, the less dissolves. r²SCAN puts the magnetic metal Cr too low in energy beside many of its compounds, so a heat that is counted from it may be some tenths of an eV too high, above all where the solute loses its moment.", "Relaxing moves the nearest atoms: 6 O by 0.02 Å inwards on average. By the cell's stress and the host's bulk modulus, each atom of Cr would shrink the crystal by 2.6 Å³, or 25% of a mean atom's volume. The Cr has a moment of 2.11 μB. A real solute's may fluctuate or be screened, which this calculation can't show, and its size and heat depend on it.", "The remaining notes are on the crystal's structure and ground state.", "The ground state leaves out spin–orbit coupling, which is strong on Ru, and can change or remove the moments, and with them the order and any gap."]}, "run_times": {"this_property": ["Choice of a supercell: 2 s on 16 vCPUs (AMD EPYC).", "r²SCAN single point, 8 runs (spin-polarised): from 39 s (6 atoms, 2,520 k-points) to 7.3 min (72 atoms, 210 k-points) on 16 vCPUs, summing to 17 min.", "r²SCAN single point (72 atoms, 210 k-points, spin-polarised): 11 min on 32 vCPUs (AMD EPYC).", "r²SCAN relaxation in a fixed cell, 4 runs (72 atoms, 3×3×3 k-mesh, spin-polarised): from 72 s (4 steps) to 13 min (29 steps) on 16 vCPUs (AMD EPYC), summing to 20 min.", "Together these used 15 vCPU-hours.", "Its runs, timed or not, include those on the perfect crystal, but not any shared ones behind its elements' energies and its competing phases."]}}